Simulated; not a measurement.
{"formula": "V5Cr5Ge6", "space_group": "Cm", "property": "magnetic ground state among collinear orders", "method": {"name": "r²SCAN", "program": "dft", "known_error": "On metals of V to Ni other than oxides and halides in our tests, it told rightly whether a magnet has a net moment or is an antiferromagnet in 82 of 96, made strong magnets' net moments 14% too large on average, and gave moments to 13 of 22 that have no magnetic order. Its competing phases and elements may have used any of our builds. Put on one zero, their energies agreed within 0.13 meV per atom in nine of ten, but about one magnetic run in fifty ended in another state."}, "notes": ["The moments are spins alone, and a site's is that within a sphere whose radius is about 0.4 of its atom's shortest bond.", "A label such as V1 counts that element's sites, in the structure's order.", "The polarisation is averaged over about 0.1 eV.", "Moments that are too large can reverse the polarisation's sign, as they do in iron.", "r²SCAN puts the magnetic metals Cr, Fe and Co too low in energy beside many of their compounds, so one that has been made can seem unstable, most of all where that element is among its competing phases.", "In our tests r²SCAN made most magnetic metals' net moments too large, a few by over half. A weak moment can be several times too large, and even a large one may not be real."], "caution": "Some of these results are doubtful; see the notes after them.", "values": {"magnetic_order": "ferrimagnetic", "kind_of_order_is_decided_in_this_method": true, "net_moment_μB_per_formula_unit": 0.6, "magnetisation_T": 0.031, "site_moments_μB": {"V1": -1.77, "V2": -1.57, "V3": 1.43, "V4": 0.09, "Cr1": -2.81, "Cr2": 2.77, "Cr3": 2.81, "Cr4": 2.77, "Cr5": -2.98, "Ge2": -0.03, "Ge3": -0.03}, "spin_polarisation_at_fermi_level_percent": 5, "list_of_orders": [{"order": "the ground state's order (spins opposed in all of the Cr4–V1 pairs at 2.58 Å, all of the Cr1–V3 pairs at 2.60 Å, all of the Cr3–Cr5 pairs at 2.61 Å, all of the Cr2–V2 pairs at 2.64 Å and all of the Cr2–Cr5 pairs at 2.90 Å)", "energy_meV_per_magnetic_atom": -116}, {"order": "spins opposed in none of the Cr4–V1 pairs at 2.58 Å, none of the Cr1–V3 pairs at 2.60 Å, all of the Cr3–Cr5 pairs at 2.61 Å, all of the Cr2–V2 pairs at 2.64 Å and all of the Cr2–Cr5 pairs at 2.90 Å (0.2 to 1.4 μB on V)", "energy_meV_per_magnetic_atom": -30}, {"order": "spins opposed in all of the Cr4–V1 pairs at 2.58 Å, all of the Cr1–V3 pairs at 2.60 Å, none of the Cr3–Cr5 pairs at 2.61 Å, none of the Cr2–V2 pairs at 2.64 Å and all of the Cr2–Cr5 pairs at 2.90 Å", "energy_meV_per_magnetic_atom": -28}, {"order": "spins opposed in all of the Cr4–V1 pairs at 2.58 Å, all of the Cr1–V3 pairs at 2.60 Å, none of the Cr3–Cr5 pairs at 2.61 Å, all of the Cr2–V2 pairs at 2.64 Å and none of the Cr2–Cr5 pairs at 2.90 Å (0.7 to 1.8 μB on V)", "energy_meV_per_magnetic_atom": 0}]}, "structure": {"cell": {"a": 13.693, "b": 4.845, "c": 9.66, "beta": 134.83}, "sites": [["V", "2a", 0, 0, 0], ["V", "2a", 0.1572, 0, 0.7012], ["V", "2a", 0.5009, 0, 0.5488], ["V", "4b", 0.0801, 0.2507, 0.3499], ["Cr", "2a", 0.3147, 0, 0.1695], ["Cr", "2a", 0.3515, 0, 0.7048], ["Cr", "2a", 0.658, 0, 0.1578], ["Cr", "2a", 0.8112, 0, 0.9986], ["Cr", "2a", 0.8508, 0, 0.5391], ["Ge", "2a", 0.243, 0, 0.3531], ["Ge", "2a", 0.4181, 0, 0.0266], ["Ge", "2a", 0.7392, 0, 0.6716], ["Ge", "2a", 0.919, 0, 0.3501], ["Ge", "4b", 0.0821, 0.25, 0.8545]], "relaxed_in": "r²SCAN", "starting_structure": "a calculated one from the Alexandria database"}, "ground_state": {"method": "r²SCAN", "program": "dft", "energy_above_hull_meV_per_atom": 6}, "notes_on_the_results": {"notes": ["By their coarse meshes of k-points, the list's energies can be several meV off.", "Spins are opposed in all of the Cr4–V1 pairs at 2.58 Å and in all of the Cr1–V3 pairs at 2.60 Å.", "This is the lowest state found from 60 collinear starts. The list's distances and energies, per magnetic atom, are from rougher runs with fewer k-points, on one structure close to the final one. With the two compared states relaxed and with the full k-points, this state lies 88 meV per magnetic atom below the state that parallel spins led to. Some spins of a parallel start turned over by themselves, so there is no relaxed parallel state to compare with. The list leaves out further states, from −14.7 up. The atoms that count as magnetic here are 3/5 of the V and all of the Cr."]}}